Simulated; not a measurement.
{"property": "capture of carriers at a defect's level", "host": "4H-SiC", "formula": "SiC", "space_group": "P6_3mc", "defect": "Al on a site of Si next to Sc on a site of Si", "symbol": "Al_Si–Sc_Si", "level": "(-1/-2)", "lies_on": "the hexagonal site of Si and the quasi-cubic site of Si", "series": ["Capture at the levels of Al_Si–Sc_Si in 4H-SiC", "Capture at the (-1/-2) level of Al_Si in 4H-SiC, alone and with a neighbouring defect", "Capture at the (-1/-2) level of Sc_Si in 4H-SiC, alone and with a neighbouring defect"], "method": "Every value is calculated by DFT, and not measured, in our plane-wave PAW DFT code. Each is under its method's name: the screened hybrid HSE06; DD-r²SCAN, which is r²SCAN with a share of 1/ε∞ = 0.151 of unscreened exact exchange; the middle-range hybrid HISS; or plain r²SCAN, whose gap is too narrow. The cell has 160 sites, on r²SCAN's lattice, with a shifted 2×2×2 k-mesh and smooth cutoffs centred on 390 eV (HSE06, DD-r²SCAN, HISS and r²SCAN). Each charge's start came from a search of many sites, shapes and spins in r²SCAN and HSE06, on an earlier build. HSE06 relaxed those starts. To find two states that a downhill path joins, one charge's structure is then given the other charge and relaxed. Each method relaxed both states at those spins, and followed each along the line through the minima, with closed shells kept unpolarised. Lower electronic states were searched for at both minima's structures, and not at the other points. The points take a looser SCF tolerance than the default, which moved a test's energy by under 0.2 meV. Where the carrier leaves its orbital on the defect, the difference of the two curves is extended as a straight line. Levels have Kumagai and Oba's correction (Phys. Rev. B 89, 195205), and count from that method's own band edges. The ions beyond the cell are added, as a second vibration that a point charge displaces, to the relaxation energies, Huang–Rhys factors, light, barriers and cross-sections. Cross-sections follow Alkauskas, Yan and Van de Walle (Phys. Rev. B 90, 075202), on each method's anharmonic curves. All take HSE06's electron–phonon coupling with the bands within 26 meV of the edge, uncorrected for the cell's charge, and a point charge's Sommerfeld factor at HSE06's harmonic mean mass. That analysis is by our own code. There is no spin–orbit coupling, dispersion term, vibrational entropy or narrowing of the gap by vibrations.", "lab_check": {"result": "This kind missed most of the marks that were set before it was compared with measurements. Only its levels passed. The figures are HSE06's, mostly for Si, Ge and GaN, and no gate oxide or silicon nitride was checked.", "levels": "Passed in HSE06 and DD-r²SCAN, and missed in the other two. 55 of 57 were found, and missed by 0.13 eV on average (10% of the gap), and by up to 0.67. DD-r²SCAN's missed by 0.13, HISS's by 0.18 and r²SCAN's by 0.28. Differences within a host missed by 0.14 eV, which is 90% of their mean size, though those over 0.2 eV had the right sign in 93% of pairs. The only three in oxides (Ga₂O₃ and ZnO) were all about 0.4 eV too shallow (34 to 71% of their depth). HSE06's gaps of GaN and AlN are 8% too narrow, and the other hybrids' 5 to 16% too wide. Oxides' gaps may be further off.", "relaxation_energies": "Missed. 20 were too large by 0.17 eV on average (53% of the measured mean), as an offset and not a factor, and the other hybrids' were larger still. In GaN about 0.07 eV of that comes from how the measured ones are defined. Changes within a host were good to 28%, and those over 0.1 eV had the right sign in 96% of pairs. Ten phonon energies were 37% too low, largely as they leave out the ions beyond the cell.", "light": "Missed. All 16 energies were too low, by 0.45 eV on average (17%; DD-r²SCAN's missed by 12% and HISS's by 11%) and by up to 1.3 in ZnO, though changes over 0.2 eV within a host all had the right sign. Ten widths in GaN were within 11% on average, but their order was unreliable.", "cross_sections": "Missed badly. 30 of 44 got a value. The 16 that release under three times their relaxation energy were off by a median factor of 10, and by up to 10⁵. The other 14 were off by a median factor of about 6,000, and by up to 10¹⁰ or more, nearly all too low, as were all 7 at attractive centres.", "barriers": "Missed. The cross-sections' own had a value for only 11, which missed by 0.02 eV on average, or as much as their size. Of the 16 classical barriers on the curves, 8 were under 0.1 eV, and the rest were 0.12 to 2.3 eV. So a high barrier or a small cross-section here doesn't show that the real capture is slow."}, "known_error": "A random sample, of 69 levels of 25 defects, was repeated in HSE06 in a cell about twice as large, at one k-point. In gaps over 2 eV the levels moved by 0.3% of the gap on average, the relaxation energies by 1.5% of their mean and the barriers by 5% of theirs. In narrower gaps those were 1.3%, 7% and 27%, the last mostly in a few cases. Cross-sections typically moved under twofold, but at worst by over 10⁵ (in Ge). By the later, fuller set of those repeats, about one in nine distances between the minima, and one in seven Huang–Rhys factors, moved by 10% or more. Searching 26 crossings in all coordinates changed their barriers by about 20% of their mean, and lowered 5 by over 0.1 eV. In a small cell, VASP's HSE06 repeated 172 sums of the two relaxation energies to 0.3% of their mean in the wider gaps, and to 0.5% in the narrower. In one more it ended in another electronic state, and was 55% higher. A barrier that rests on an extended curve is rough. Searching 61 defects again, with three times the random moves, found a lower state at 7 of their 183 stable charges (4%).", "definitions": "Q is the mass-weighted distance along the straight line from the higher charge's minimum (x = 0) to the lower's (x = 1). A charge's relaxation energy is its energy at the other's structure above its own minimum. Its phonon energy is from the cell's curvature along Q about that minimum, and its Huang–Rhys factor counts the phonons in its relaxation. A barrier on the curves is the least classical energy at which the two states meet, with the carrier at its band's edge. Tunnelling or a crossing off the line can make a real activation energy far lower, and a repulsive centre's field adds to it. Marcus's is (released − λ)²/4λ, for the mean relaxation energy λ, where the two are within twofold. A capture is inverted if it releases more than the final charge's relaxation energy. Light's energies are vertical ones, between the level and that band's edge. They're given where they lie in the gap and both charges keep the carrier on the defect, and don't show that it glows. A width is at half height, for a Gaussian. It takes one vibration along the line for all those in the cell, and so is narrower than they would give wherever soft and stiff ones both take part. A cross-section is for direct capture by many phonons alone, into one final structure, and is the coefficient over √(3kT/m), with the density-of-states mass. It leaves out capture through excited or hydrogen-like states, other vibrations, Auger capture and light, so a real one can be far larger. The carrier is taken to be in its band, though many oxides trap holes by themselves. A host's atom between the sites, with an empty site beside it, has sometimes just swung aside by about 1 Å, with its bonds whole. A small v is a vacancy.", "notes_with_values_in_HSE06_unless_they_name_another_method": ["Some of these results are doubtful; see the notes after them."], "band_gap_eV": {"HSE06": 3.14, "DD-r²SCAN": 3.5, "HISS": 3.68, "r²SCAN": 2.61}, "level_above_valence_band_eV": {"HSE06": 1.16, "DD-r²SCAN": 1.33, "HISS": 1.44, "r²SCAN": 0.88}, "distance_between_the_minima_u½Å": {"HSE06": 1.19, "DD-r²SCAN": 1.19, "HISS": 1.18, "r²SCAN": 1.12}, "longest_move_of_an_atom_Å": {"HSE06": 0.15, "DD-r²SCAN": 0.14, "HISS": 0.14, "r²SCAN": 0.14}, "part_of_each_relaxation_energy_from_ions_beyond_the_cell_eV": 0.09, "states": [{"charge": -1, "net_spin_μB": 1, "structure_in_HSE06": "One Sc lies on a 4-fold site of Si, with 4 C at 2.10 to 2.17 Å. One Al lies on a 4-fold site of Si, with 4 C at 1.95 to 1.99 Å. Those two atoms are 3.00 Å apart.", "relaxation_energy_eV": {"HSE06": 0.4, "DD-r²SCAN": 0.42, "HISS": 0.5, "r²SCAN": 0.29}, "phonon_energy_meV": {"HSE06": 45, "DD-r²SCAN": 46, "HISS": 50, "r²SCAN": 41}, "Huang_Rhys_factor": {"HSE06": 7.6, "DD-r²SCAN": 8.0, "HISS": 8.9, "r²SCAN": 5.7}}, {"charge": -2, "net_spin_μB": 0, "structure_in_HSE06": "One Sc lies on a 4-fold site of Si, with 4 C at 2.07 to 2.15 Å. One Al lies on a 4-fold site of Si, with 4 C at 1.94 to 2.00 Å. Those two atoms are 3.04 Å apart.", "relaxation_energy_eV": {"HSE06": 0.46, "DD-r²SCAN": 0.48, "HISS": 0.53, "r²SCAN": 0.39}, "phonon_energy_meV": {"HSE06": 47, "DD-r²SCAN": 48, "HISS": 52, "r²SCAN": 45}, "Huang_Rhys_factor": {"HSE06": 8.6, "DD-r²SCAN": 8.8, "HISS": 9.3, "r²SCAN": 7.4}}], "electron_capture": {"reaction": "Al_Si–Sc_Si(-1) + e⁻ → Al_Si–Sc_Si(-2)", "centre": "repulsive", "energy_released_eV": {"HSE06": 1.98, "DD-r²SCAN": 2.17, "HISS": 2.24, "r²SCAN": 1.73}, "Marcus's_barrier_eV": {"HSE06": 1.41, "DD-r²SCAN": 1.63, "HISS": 1.44, "r²SCAN": 1.42}, "emitted_light_eV": {"HSE06": 1.52, "DD-r²SCAN": 1.69, "HISS": 1.71, "r²SCAN": 1.34}, "its_width_at_0_K_eV": {"HSE06": 0.4, "DD-r²SCAN": 0.41, "HISS": 0.43, "r²SCAN": 0.38}, "absorbed_light_that_frees_the_carrier_eV": {"HSE06": 2.38, "DD-r²SCAN": 2.59, "HISS": 2.74, "r²SCAN": 2.02}, "doubts_on_the_cross_section": "In HSE06 the capture releases over three times its relaxation energy, where one vibration gives far too little, and other routes usually take over.", "direct_multiphonon_cross_section_at_300_K_cm²": {"HSE06": "under 1e-24", "DD-r²SCAN": "under 1e-24", "HISS": "under 1e-24", "r²SCAN": 3.7e-24}, "in_HSE06": {"coupling_eV_per_u½Å": 0.019, "coupling_taken_at": "Al_Si–Sc_Si(-2)", "Sommerfeld_factor_at_300_K": 0.014}}, "hole_capture": {"reaction": "Al_Si–Sc_Si(-2) + h⁺ → Al_Si–Sc_Si(-1)", "centre": "attractive", "energy_released_eV": {"HSE06": 1.16, "DD-r²SCAN": 1.33, "HISS": 1.44, "r²SCAN": 0.88}, "barrier_rests_on_an_extended_curve_in": "HSE06, DD-r²SCAN and HISS", "barrier_on_the_curves_eV": {"HISS": "0.5 to 0.8, by where the extension begins", "r²SCAN": "not found, as the level stops moving"}, "Marcus's_barrier_eV": {"HSE06": 0.32, "DD-r²SCAN": 0.43, "HISS": 0.41, "r²SCAN": 0.21}, "emitted_light_eV": {"HSE06": 0.76, "DD-r²SCAN": 0.91, "HISS": 0.94, "r²SCAN": 0.59}, "its_width_at_0_K_eV": {"HSE06": 0.34, "DD-r²SCAN": 0.35, "HISS": 0.4, "r²SCAN": 0.29}, "absorbed_light_that_frees_the_carrier_eV": {"HSE06": 1.62, "DD-r²SCAN": 1.81, "HISS": 1.97, "r²SCAN": 1.27}, "doubts_on_the_cross_section": "An attractive centre often captures much faster through its hydrogen-like states.", "direct_multiphonon_cross_section_at_300_K_cm²": {"HSE06": 5.3e-16, "DD-r²SCAN": 7.9e-17}, "its_range_among_the_hybrids_in_decades": 0.8, "in_HSE06": {"coupling_eV_per_u½Å": 0.054, "coupling_taken_at": "Al_Si–Sc_Si(-1)", "Sommerfeld_factor_at_300_K": 27.0, "coefficient_at_300_K_cm³_per_s": 4.8e-09, "cross_section_cm²": {"150 K": 6e-16, "450 K": 7.4e-16}, "its_activation_energy_near_300_K_eV": 0.01}}, "agreement_between_methods": {"the_level_lies": {"in the gap's lower half": "HSE06, DD-r²SCAN, HISS and r²SCAN"}, "the_lower_barrier_on_the_curves_is": {"the hole's": "HSE06 and DD-r²SCAN"}, "the_electron's_capture_is": {"inverted": "HSE06, DD-r²SCAN, HISS and r²SCAN"}, "the_hole's_capture_is": {"inverted": "HSE06, DD-r²SCAN, HISS and r²SCAN"}, "range_of_λ_among_the_hybrids_as_percent_of_its_mean": 19}, "atoms_in_HSE06": {"orbital_that_takes_the_carrier": "By Löwdin's projections at x = 0.5 and one k-point, which can make like atoms differ, it has 49% on C4 (mostly p) and 12% on Sc1 (mostly d), and 6% on the half of the atoms that is furthest from the defect.", "bonds_and_near_distances_that_change_most_Å_from_-1_to_-2": ["C3–Sc1 2.955 → 3.037", "C4–Sc1 2.127 → 2.068", "C4–Al1 1.988 → 1.937", "C4–Si2 1.833 → 1.788", "C4–Si1 1.833 → 1.788", "Si2–C8 1.878 → 1.905"], "columns": "atom | place at x = 0, in Å from the defect's middle | move to x = 1, in Å | moments at x = 0 and 1, in μB | Bader charges likewise", "nearest_atoms": ["Sc1 | -0.76 -0.44 1.22 | -0.06 -0.04 0.07 | 0.13 0.00 | 1.79 1.79", "Al1 | 0.76 0.44 -1.22 | 0.00 0.00 0.08 | 0.03 0.00 | 2.37 2.37", "C1 | 2.35 -0.52 -1.81 | -0.01 0.01 0.00 | 0.02 0.00 | -2.90 -2.92", "C2 | 0.73 2.30 -1.81 | 0.00 -0.01 0.00 | 0.02 0.00 | -2.90 -2.92", "C3 | -0.90 -0.52 -1.73 | 0.00 0.00 -0.01 | 0.01 0.00 | -2.89 -2.90", "C4 | 1.04 0.60 0.74 | -0.12 -0.07 0.04 | 0.46 0.00 | -2.35 -2.79", "C5 | -0.82 -2.46 0.69 | 0.01 -0.03 -0.01 | 0.01 0.00 | -2.75 -2.79", "C6 | -2.54 0.52 0.69 | -0.02 0.02 -0.01 | 0.01 0.00 | -2.75 -2.79", "C7 | -0.80 -0.47 3.38 | -0.01 -0.01 0.06 | 0.00 0.00 | -2.76 -2.78", "Si1 | 0.75 2.28 1.42 | 0.01 -0.07 -0.03 | 0.04 0.00 | 2.87 2.88", "Si2 | 2.35 -0.49 1.42 | -0.06 0.04 -0.03 | 0.04 0.00 | 2.87 2.88", "C8 | 2.28 -0.48 3.30 | 0.00 0.00 -0.01 | 0.01 0.00 | -2.87 -2.87"]}, "curves_in_HSE06": {"columns": "x | Q in u½Å | the cell's energy in eV above its own minimum, of Al_Si–Sc_Si(-1) | of Al_Si–Sc_Si(-2). Brackets mark a point that the curve leaves out, as one charge's electrons are changing their state there or before it, and a dash one that wasn't obtained.", "points": ["-2.73 | -3.25 | 2.587 | 4.677", "-2.00 | -2.37 | 1.395 | 3.121", "-1.31 | -1.56 | 0.602 | 1.907", "-0.65 | -0.77 | 0.147 | 0.991", "0.00 | 0.00 | 0.000 | 0.369", "0.25 | 0.30 | 0.021 | 0.208", "0.50 | 0.59 | 0.082 | 0.093", "0.75 | 0.89 | 0.179 | 0.023", "1.00 | 1.19 | 0.309 | 0.000", "1.61 | 1.92 | (0.692) | 0.141", "2.26 | 2.69 | – | 0.600", "2.93 | 3.48 | – | 1.399", "3.63 | 4.31 | – | 2.599"]}, "host_crystal": {"primitive_cell_Å": ["3.0779 0.0000 0.0000", "-1.5390 2.6655 0.0000", "0.0000 0.0000 10.0772"], "supercell_matrix": [[0, 4, 0], [2, -1, -1], [-5, -2, 0]], "nearest_image_Å": 12.3, "means_over_directions_in_r²SCAN": {"optical_permittivity": 6.64, "static_permittivity": 10.0, "mean_longitudinal_optical_phonon_meV": 121}, "masses_of_one_band_and_valley_in_HSE06": {"electron": {"density_of_states": 0.35, "harmonic_mean": 0.34}, "hole": {"density_of_states": 1.6, "harmonic_mean": 0.68}}}, "notes_on_the_results": {"notes_with_values_in_HSE06_unless_they_name_another_method": ["This Al_Si–Sc_Si(-2) lies 0.04 eV above the lowest that was found at that charge. The level between the two charges' lowest states is at 1.12 eV from the valence band's edge.", "In the search for starts this pair at -2 lay above its separated parts at every Fermi level, so there it isn't bound, and would last only while they can't move.", "In HISS the range of the hole's barrier includes an extension from a point at which two orbitals seem to mix, which tends to be too high.", "In r²SCAN the level stops moving along the line before it reaches the valence band. An excited state, which an extended curve may follow, or other motions could still take it there, so this doesn't show that holes are captured slowly."]}, "run_times": ["HSE06 relaxation and search for lower electronic states in our DFT code, 3 runs (160 atoms): 22 to 25 s each on one H100.", "HSE06 in our DFT code: both charges' relaxations, the points of both curves, and the searches for lower electronic states (160 atoms): 168 s on one H100.", "HSE06 relaxation of the perfect supercell, and band edges in the primitive cell, in our DFT code (160 atoms): 12 s on one H200.", "HSE06 electron–phonon couplings with the band edges in our DFT code (160 atoms): 109 s on one H100.", "DD-r²SCAN in our DFT code: both charges' relaxations, the points of both curves, and the searches for lower electronic states (160 atoms): 195 s on one H100.", "DD-r²SCAN relaxation of the perfect supercell, and band edges in the primitive cell, in our DFT code (160 atoms): 15 s on one H100.", "HISS in our DFT code: both charges' relaxations, the points of both curves, and the searches for lower electronic states (160 atoms): 279 s on one H100.", "HISS relaxation of the perfect supercell, and band edges in the primitive cell, in our DFT code (160 atoms): 33 s on one H200.", "r²SCAN in our DFT code: both charges' relaxations, the points of both curves, and the searches for lower electronic states (160 atoms): 964 s on 32 vCPUs (Intel Xeon 6975P-C).", "r²SCAN relaxation of the perfect supercell, and band edges in the primitive cell, in our DFT code (160 atoms): 17 s on 32 vCPUs (AMD EPYC)."]}